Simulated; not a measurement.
{"material": "amorphous Y₀.₈Al₀.₂O₁.₅ on GaAs", "family": "amorphous insulators on silicon, germanium and other cubic channels", "design": {"channel": "GaAs", "host": "Y", "guest": "Al", "share": 0.2, "nitrogen": 0}, "what": "one cell of amorphous Y₀.₈Al₀.₂O₁.₅", "formula": "Al8Y32O60", "method": "Quenched from the melt with the learned potential PET-MAD, which also gave the vibrations, and relaxed with its cell in r²SCAN (our DFT code). The gap with vibrations is from one snapshot, so its difference from the gap at rest is noisy. A gap is at Γ. It passes over one filled level for every 20 anions, and up to as many empty ones that are spread over fewer than ten atoms. The optical permittivity is from r²SCAN in VASP.", "check_against_measurements": {"summary": "This method failed its check, against internal photoemission from one group on 12 channels and photoemission from seven groups on silicon. Between channels, a change in the insulator's conduction edge over the channel's valence edge was 0.68 eV off (root mean square), where 0.5 was allowed and predicting no change gives 0.70. A change of insulator was 0.69 eV off for electrons, against 0.64, and 0.87 for holes, against 0.92. Without silica, both were about twice as far off as predicting no change. Against internal photoemission, the conduction edges of insulators other than silica lay 0.5 eV too low on silicon, on average, and 0.5 eV too high on germanium. Barriers for holes were 0.7 eV too high on average, and Al₂O₃'s and HfO₂'s on silicon 0.9 to 2.3 eV too high. Nine of the alloy channels weren't compared, SiGe among them. The channel's gap, which the barrier for electrons subtracts, is unchecked, as are the density, the permittivity and the bonds.", "properties": {}}, "caveats": ["By our own rule, a cell is partly crystallised if its cations' strongest Bragg peak is over half a perfect crystal's. Glassy ones have 0.15 to 0.4 of it, and some lie between.", "The hybrid's gaps of these glasses can miss those of real films by about 2 eV either way. Silica's is 9.9 eV against a measured 8.9 (Afanas'ev and Stesmans, 2000)."], "quench_ps": 13.8, "partly_crystallised": false, "density_g_cm3": 4.647, "optical_permittivity_zz": 3.546, "gap_ev": {"r2scan": 4.432, "hse06": 5.423, "dielectric_dependent_pbe0": 6.451, "dielectric_dependent_pbe0_with_vibrations": 6.2}, "cations": {"Al": {"anions_around": 4.125, "median_bond_angstrom": 1.768}, "Y": {"anions_around": 6.375, "median_bond_angstrom": 2.288}}, "largest_force_left_ev_angstrom": 0.049, "structure_from_learned_potential": {"lattice_angstrom": [[11.327, 0.0, 0.0], [0.0, 11.327, 0.0], [0.0, 0.0, 11.327]], "sites_fractional": [["Y", 0.333, 0.8554, 0.4394], ["Y", 0.5649, 0.6759, 0.8214], ["O", 0.4465, 0.2637, 0.1406], ["Al", 0.1617, 0.3802, 0.5238], ["Al", 0.6085, 0.8833, 0.2642], ["O", 0.8235, 0.1391, 0.0966], ["Y", 0.8876, 0.1966, 0.5979], ["Al", 0.5566, 0.9384, 0.9896], ["O", 0.6234, 0.3651, 0.9726], ["O", 0.0361, 0.2905, 0.5076], ["Y", 0.367, 0.0932, 0.2129], ["O", 0.5796, 0.0784, 0.9244], ["Y", 0.5576, 0.3114, 0.7923], ["Y", 0.7888, 0.473, 0.9523], ["O", 0.1321, 0.1766, 0.9669], ["O", 0.3657, 0.5161, 0.2153], ["O", 0.4668, 0.9703, 0.5936], ["Y", 0.6218, 0.2043, 0.0834], ["O", 0.7619, 0.827, 0.2074], ["O", 0.8543, 0.1501, 0.3848], ["Y", 0.0923, 0.32, 0.1079], ["Y", 0.097, 0.7887, 0.9094], ["Y", 0.873, 0.9474, 0.0826], ["O", 0.6533, 0.6348, 0.4921], ["O", 0.0574, 0.7435, 0.2833], ["O", 0.2801, 0.2948, 0.4794], ["O", 0.2558, 0.1359, 0.6977], ["O", 0.8153, 0.803, 0.5094], ["Y", 0.3833, 0.742, 0.0721], ["O", 0.4496, 0.849, 0.9184], ["Y", 0.383, 0.3418, 0.3202], ["O", 0.6932, 0.2566, 0.2538], ["Al", 0.1816, 0.0298, 0.9772], ["O", 0.8421, 0.9929, 0.8803], ["Al", 0.8117, 0.6542, 0.4799], ["Y", 0.3506, 0.5806, 0.6378], ["Y", 0.8259, 0.7906, 0.833], ["Y", 0.0548, 0.6144, 0.6909], ["O", 0.2022, 0.6848, 0.0359], ["Y", 0.1017, 0.0013, 0.6798], ["O", 0.3861, 0.3113, 0.8614], ["O", 0.9661, 0.2966, 0.2542], ["Y", 0.633, 0.4532, 0.5563], ["Y", 0.9266, 0.4269, 0.4112], ["Y", 0.4964, 0.6266, 0.3447], ["Y", 0.0844, 0.1489, 0.3676], ["O", 0.4628, 0.1623, 0.3735], ["O", 0.5172, 0.8219, 0.3835], ["O", 0.464, 0.6001, 0.9686], ["O", 0.2349, 0.6909, 0.7426], ["O", 0.4681, 0.732, 0.6619], ["O", 0.998, 0.8016, 0.7429], ["O", 0.7639, 0.2295, 0.7836], ["O", 0.9865, 0.003, 0.2559], ["O", 0.0083, 0.0427, 0.5203], ["O", 0.7549, 0.5934, 0.093], ["O", 0.5051, 0.4482, 0.4223], ["Y", 0.868, 0.9562, 0.4117], ["Al", 0.6874, 0.7296, 0.1033], ["O", 0.2845, 0.9814, 0.0822], ["O", 0.0618, 0.9469, 0.0331], ["Y", 0.6225, 0.8473, 0.5501], ["O", 0.7764, 0.3371, 0.5089], ["O", 0.2301, 0.8948, 0.5913], ["O", 0.2176, 0.2334, 0.2353], ["O", 0.936, 0.3535, 0.9843], ["Y", 0.6549, 0.168, 0.4313], ["Y", 0.145, 0.8962, 0.2105], ["O", 0.2118, 0.4231, 0.982], ["O", 0.3031, 0.777, 0.2527], ["O", 0.5253, 0.4916, 0.7159], ["O", 0.185, 0.4452, 0.6645], ["O", 0.0363, 0.5873, 0.8799], ["O", 0.6736, 0.8285, 0.984], ["O", 0.7499, 0.052, 0.5811], ["O", 0.5439, 0.9789, 0.1458], ["O", 0.0644, 0.5226, 0.1436], ["O", 0.6749, 0.9826, 0.3656], ["Y", 0.9221, 0.6553, 0.1829], ["Y", 0.9131, 0.182, 0.903], ["O", 0.5523, 0.2409, 0.6112], ["O", 0.7461, 0.6108, 0.8271], ["O", 0.5542, 0.7353, 0.181], ["O", 0.3302, 0.6492, 0.4545], ["Y", 0.3891, 0.1481, 0.5616], ["O", 0.0179, 0.1782, 0.7449], ["Y", 0.6904, 0.0437, 0.7635], ["Y", 0.3549, 0.8734, 0.7354], ["Y", 0.2026, 0.2831, 0.8063], ["Al", 0.8397, 0.2064, 0.2403], ["O", 0.8443, 0.5868, 0.3427], ["O", 0.667, 0.85, 0.7419], ["O", 0.2407, 0.0079, 0.3446], ["O", 0.2017, 0.945, 0.8481], ["Al", 0.1278, 0.5512, 0.0001], ["O", 0.1206, 0.4898, 0.4212], ["O", 0.9199, 0.7678, 0.0116], ["Y", 0.4087, 0.4243, 0.0231], ["Y", 0.1995, 0.6102, 0.2917], ["O", 0.9039, 0.5653, 0.5707]]}, "structure_after_r2scan": {"lattice_angstrom": [[11.439, 0.154, -0.113], [0.154, 11.206, -0.25], [-0.113, -0.25, 11.217]], "sites_fractional": [["Y", 0.3292, 0.8573, 0.4366], ["Y", 0.5571, 0.6707, 0.83], ["O", 0.4414, 0.2596, 0.1465], ["Al", 0.1653, 0.383, 0.5325], ["Al", 0.6057, 0.8851, 0.2606], ["O", 0.8161, 0.1425, 0.0987], ["Y", 0.8968, 0.2035, 0.6004], ["Al", 0.5569, 0.9339, 0.9802], ["O", 0.6104, 0.3626, 0.9818], ["O", 0.0457, 0.2915, 0.5031], ["Y", 0.3588, 0.0989, 0.2187], ["O", 0.5826, 0.0735, 0.9232], ["Y", 0.5529, 0.3084, 0.7936], ["Y", 0.7802, 0.4505, 0.9352], ["O", 0.1364, 0.1774, 0.9738], ["O", 0.3719, 0.5102, 0.2237], ["O", 0.4438, 0.953, 0.5835], ["Y", 0.6145, 0.2002, 0.0861], ["O", 0.7588, 0.8281, 0.2034], ["O", 0.8537, 0.1613, 0.3836], ["Y", 0.0966, 0.3264, 0.114], ["Y", 0.0892, 0.7902, 0.9041], ["Y", 0.8692, 0.9469, 0.0805], ["O", 0.6628, 0.655, 0.4766], ["O", 0.0567, 0.7426, 0.2808], ["O", 0.309, 0.3383, 0.5055], ["O", 0.2421, 0.1352, 0.6815], ["O", 0.821, 0.8154, 0.5096], ["Y", 0.3808, 0.752, 0.0719], ["O", 0.4478, 0.8447, 0.911], ["Y", 0.4045, 0.3505, 0.3376], ["O", 0.6848, 0.2651, 0.2608], ["Al", 0.1817, 0.0271, 0.9777], ["O", 0.8394, 0.9902, 0.8806], ["Al", 0.8182, 0.6681, 0.4667], ["Y", 0.3638, 0.5545, 0.619], ["Y", 0.8202, 0.7825, 0.8202], ["Y", 0.0663, 0.611, 0.6769], ["O", 0.2014, 0.6936, 0.0321], ["Y", 0.0998, 0.9965, 0.6733], ["O", 0.3837, 0.3034, 0.8584], ["O", 0.9605, 0.3038, 0.2523], ["Y", 0.671, 0.5003, 0.5895], ["Y", 0.9248, 0.4293, 0.4189], ["Y", 0.5029, 0.6266, 0.3439], ["Y", 0.075, 0.1451, 0.3608], ["O", 0.4622, 0.1649, 0.3836], ["O", 0.5133, 0.8271, 0.3747], ["O", 0.4542, 0.5976, 0.9698], ["O", 0.2444, 0.6774, 0.7251], ["O", 0.4772, 0.7118, 0.6595], ["O", 0.9933, 0.796, 0.737], ["O", 0.7662, 0.2485, 0.8072], ["O", 0.9806, 0.9982, 0.2517], ["O", 0.0081, 0.0473, 0.5145], ["O", 0.7599, 0.5891, 0.0751], ["O", 0.5234, 0.4606, 0.4499], ["Y", 0.8639, 0.9621, 0.4082], ["Al", 0.6872, 0.7245, 0.0985], ["O", 0.2822, 0.9739, 0.0847], ["O", 0.0571, 0.9555, 0.0281], ["Y", 0.62, 0.8515, 0.5431], ["O", 0.7751, 0.3463, 0.5268], ["O", 0.2161, 0.875, 0.5841], ["O", 0.2157, 0.2418, 0.2531], ["O", 0.9369, 0.3553, 0.9902], ["Y", 0.6566, 0.1788, 0.4425], ["Y", 0.1415, 0.8893, 0.2045], ["O", 0.2144, 0.4195, 0.9832], ["O", 0.2978, 0.7718, 0.2514], ["O", 0.5275, 0.4813, 0.7182], ["O", 0.1728, 0.4344, 0.6819], ["O", 0.0477, 0.5886, 0.8712], ["O", 0.6691, 0.8141, 0.9734], ["O", 0.7651, 0.064, 0.5803], ["O", 0.5416, 0.9752, 0.1397], ["O", 0.0786, 0.527, 0.1423], ["O", 0.6695, 0.9872, 0.3693], ["Y", 0.9264, 0.6498, 0.171], ["Y", 0.9187, 0.1752, 0.9134], ["O", 0.5586, 0.1869, 0.6383], ["O", 0.7365, 0.5927, 0.8007], ["O", 0.5565, 0.7308, 0.1757], ["O", 0.338, 0.6484, 0.4488], ["Y", 0.388, 0.1427, 0.567], ["O", 0.0149, 0.1747, 0.7516], ["Y", 0.6929, 0.0546, 0.7591], ["Y", 0.3458, 0.8499, 0.7269], ["Y", 0.1989, 0.2822, 0.8098], ["Al", 0.8319, 0.2185, 0.2411], ["O", 0.8566, 0.5893, 0.3342], ["O", 0.6663, 0.8606, 0.7345], ["O", 0.2342, 0.0102, 0.3431], ["O", 0.2008, 0.9413, 0.8442], ["Al", 0.1358, 0.5543, 0.9951], ["O", 0.1138, 0.5094, 0.4532], ["O", 0.9195, 0.7678, 0.0053], ["Y", 0.408, 0.4216, 0.0282], ["Y", 0.201, 0.6093, 0.3019], ["O", 0.8832, 0.5702, 0.5708]]}, "run_times": ["r²SCAN and HSE06 on the channel's crystal in our DFT code (8 atoms): 46 s on 16 vCPUs (Intel Xeon).", "melt, quench and vibrations of the glass with PET-MAD, 6 runs (100 atoms): 1,628 to 1,835 s each on 4 vCPUs (AMD EPYC, Intel Xeon).", "r²SCAN relaxation of the glass in our DFT code, 6 runs (100 atoms): 88 to 340 s each on 16 vCPUs (AMD EPYC, Intel Xeon).", "levels of the glass in our DFT code, once with HSE06 and twice with dielectric-dependent PBE0, 6 runs (100 atoms): 212 to 380 s each on 16 vCPUs (AMD EPYC, Intel Xeon).", "melt and quench of the insulator on the channel with PET-MAD, 10 runs (225 atoms): 539 to 1,290 s each on 16 vCPUs (AMD EPYC, Intel Xeon).", "r²SCAN relaxation of the stack in our DFT code, 10 runs (225 atoms): 206 to 502 s each on 16 vCPUs (AMD EPYC, Intel Xeon)."]}